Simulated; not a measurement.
{"material": "AlN with Zn on 33.3% of the cation sites and Ta on 16.7% of the cation sites, stress-free", "series": ["AlN with 16 X on cation sites and 8 Ta on cation sites, in a cell of 48 formula units, stress-free: the element X changes", "AlN with 16 Zn on cation sites and 8 X on cation sites, in a cell of 48 formula units, stress-free: the element X changes", "AlN with 2n Zn on cation sites and n Ta on cation sites, in a cell of 48 formula units, stress-free: the number n changes"], "method": "Plane-wave PAW DFT in our DFT code, with static nuclei, in a neutral periodic cell of 48 formula units, Al24Zn16Ta8N48. Structures were searched with the learned potential PET-MAD, which also proposed the steps, and relaxed on r²SCAN+rVV10's forces at the k-point (¼, ¼, ¼). Values in r²SCAN, PBEsol and LDA are each relaxed again in that functional, on its own lattice, and HSE06's are single points on the r²SCAN+rVV10 structures. Energies, gaps and charges are taken on four k-points that include Γ, after a search for lower electronic states, which also tries spin in the main method, and in the others if the gap is narrow. A gap is between the last filled and the first empty level there, a defect's included. The smooth cutoff is centred at 570 eV, or 510 eV in HSE06. The cell's size and c/a are free, and it keeps its hexagonal shape. The cations are in one fixed quasi-random arrangement. Coordinations are Hoppe's effective ones, with their weighted bond lengths. The dopants' and vacancies' sites aren't searched again in the reversed state, so it can differ in energy. Uniform reversal is a climbing elastic band on which the columns of atoms along c are held in step. The atoms are otherwise free. A barrier is its top over the starting state. That top wasn't tested for a second unstable direction, so a lower way may lie beside it. The polarisation is half the charge that a reversal moves along c, by Berry phases. Those phases, and the images' and the reversed state's energies, are at (¼, ¼, ¼). The steepest slope is the field along c at which the band's own path would run downhill throughout. Nothing is relaxed in a field, so it only estimates the intrinsic coercive field. Real films switch by nuclei and moving walls, at lower fields. The free path holds no atoms, and its barrier depends on the cell's size. It was searched with PET-MAD, on which its way between the saddles rests. The other methods have only the saddle that is highest in the main one.", "known_errors": ["The checks against measurements give mean differences, for r²SCAN+rVV10 unless another method is named. Our marks were set beforehand. A value's is in brackets, and changes between compositions or stresses have to be within 50% of their size, with 80% going the right way.", "The polarisation, against the remanent one of AlScN, AlBN, AlYN, AlGdN, GaScN and ZnMgO films: 7% off on 15 values (mark 10%); the changes are 37% off; 6 of 6 go the right way. This met our marks.", "The steepest slope of a uniform reversal's energy against its polarisation, in stress-free cells, against alloy films' coercive fields: 4.0 times as large on 9 values (mark 50%). This missed our marks. In clamped AlScN it's 6 times. Films switch by nuclei and moving walls.", "That slope's relative changes, against those of coercive fields: the changes are 39% off; 12 of 14 go the right way. This met our marks.", "Barriers have no measured values. Other dopants weren't checked, nor the effects of vacancies.", "VASP's r²SCAN+rVV10 differs by 1% on 6 barriers (of 228 meV per formula unit on average).", "In undoped crystals, on 24 barriers (of 409 meV per formula unit on average), the differences from the RPA are 3% for r²SCAN+rVV10, 4% for r²SCAN, 8% for PBEsol, 4% for LDA and 2% for HSE06.", "The free path is searched twice, the second time harder, and the lower sound one is kept. ", "Our DFT code warns that the Berry phases' mesh is coarse, but 2×2×4 k-points changed 7 polarisations by 0.2% at most.", "Another quasi-random arrangement of the dopants changed 12 uniform barriers by 4% on average, and 19 meV per formula unit at most."], "starting_state": {"r²SCAN+rVV10": {"a_A": 3.227, "c_A": 5.056, "c_over_a": 1.567, "mean_u": 0.3882, "least_and_most_buckling_of_a_column_A": [0.43, 0.71], "volume_per_cation_site_A3": 22.79, "by_element": {"Al": {"coordination": 3.9, "bond_A": 1.892, "bader_charge_e": 2.5}, "Ta": {"coordination": 3.9, "bond_A": 1.956, "bader_charge_e": 2.51}, "Zn": {"coordination": 3.8, "bond_A": 2.016, "bader_charge_e": 1.1}, "N": {"coordination": 3.8, "bond_A": 1.94, "bader_charge_e": -2.04}}}, "gap_eV": {"r²SCAN+rVV10": 1.43, "HSE06": 2.24}}, "uniform_reversal": {"by the layered hexagonal structure": {"motion": "Each buckled layer flattens, and buckles the other way.", "barrier_meV_per_formula_unit": {"r²SCAN+rVV10": 125.8, "r²SCAN": 137.0, "PBEsol": 103.6, "LDA": 102.5, "HSE06": 122.1}, "polarisation_uC_per_cm2": {"r²SCAN+rVV10": 118.3, "r²SCAN": 119.7, "PBEsol": 117.2, "LDA": 118.2}, "steepest_slope_as_a_field_there_and_back_MV_per_cm": {"r²SCAN+rVV10": [13.7, 16.0], "r²SCAN": [14.4, 17.1], "PBEsol": [11.1, 13.2], "LDA": [11.0, 13.3]}, "reversed_state's_energy_meV_per_formula_unit": {"r²SCAN+rVV10": -14.9, "r²SCAN": -15.0, "PBEsol": -13.3, "LDA": -12.7}, "r²SCAN+rVV10": {"anions'_mean_travel_against_the_cations_A": 1.129, "effective_charge_of_an_anion_over_that_travel_e": -2.98, "images": {"charge_switched_uC_per_cm2": [0.0, 7.6, 18.2, 33.3, 54.6, 83.2, 116.0, 155.3, 184.6, 205.2, 219.4, 229.5, 236.7], "energy_meV_per_formula_unit": [0.0, 7.5, 27.5, 55.4, 85.4, 113.6, 125.7, 109.8, 79.0, 45.7, 14.6, -7.1, -14.9], "largest_force_left_eV_per_A": 0.05}}, "top": {"r²SCAN+rVV10": {"a_A": 3.379, "c_A": 4.401, "c_over_a": 1.303, "mean_u": 0.497, "least_and_most_buckling_of_a_column_A": [-0.04, 0.14], "volume_per_cation_site_A3": 21.75, "by_element": {"Al": {"coordination": 4.2, "bond_A": 1.942, "bader_charge_e": 2.52}, "Ta": {"coordination": 4.5, "bond_A": 2.001, "bader_charge_e": 2.56}, "Zn": {"coordination": 4.1, "bond_A": 2.055, "bader_charge_e": 1.14}, "N": {"coordination": 4.2, "bond_A": 1.987, "bader_charge_e": -2.06}}}, "gap_eV": {"r²SCAN+rVV10": 1.5, "HSE06": 2.29}}}}, "lowest_free_path_found": {"search": "PET-MAD relaxed 10 paths, towards 1 reversed state. The one that was kept, by its r²SCAN+rVV10 top, began as the route by the layered hexagonal structure, taken by single columns. It has 16 high summits in PET-MAD, of which r²SCAN+rVV10 refined 2.", "barrier_meV_per_formula_unit": {"r²SCAN+rVV10": 44.5, "r²SCAN": 36.7, "PBEsol": 44.7, "LDA": 51.9, "HSE06": 31.8}, "r²SCAN+rVV10": {"barrier_eV_per_cell": 2.14, "barrier_over_the_lowest_uniform_one": 0.35, "columns_at_the_top": {"under a fifth of the way": 13, "on their way": 1, "over four fifths of the way": 10}}, "top": {"r²SCAN+rVV10": {"a_A": 3.221, "c_A": 5.248, "c_over_a": 1.629, "mean_u": 0.486, "least_and_most_buckling_of_a_column_A": [-0.73, 0.79], "volume_per_cation_site_A3": 23.58, "by_element": {"Al": {"coordination": 3.9, "bond_A": 1.889, "bader_charge_e": 2.5}, "Ta": {"coordination": 3.9, "bond_A": 1.942, "bader_charge_e": 2.5}, "Zn": {"coordination": 3.5, "bond_A": 2.005, "bader_charge_e": 1.1}, "N": {"coordination": 3.7, "bond_A": 1.931, "bader_charge_e": -2.04}}}, "gap_eV": {"r²SCAN+rVV10": 1.62, "HSE06": 2.46}}}, "changes": {"from": "AlN, stress-free", "the barrier to uniform reversal by the layered hexagonal structure, in meV per formula unit": {"r²SCAN+rVV10": -100.4, "r²SCAN": -97.8, "PBEsol": -90.9, "LDA": -91.6, "HSE06": -101.5, "methods_agree_on_the_sign": "yes"}, "the barrier on the lowest free path found, in meV per formula unit": {"r²SCAN+rVV10": -50.5, "r²SCAN": -54.7, "PBEsol": -47.8, "LDA": -44.1, "HSE06": -60.2, "methods_agree_on_the_sign": "yes"}, "the polarisation that reverses by the layered hexagonal structure, in μC/cm²": {"r²SCAN+rVV10": -16.7, "r²SCAN": -15.0, "PBEsol": -16.6, "LDA": -17.8, "methods_agree_on_the_sign": "yes"}}, "r²SCAN+rVV10_structure_at_the_top_by_the_layered_hexagonal_structure": {"cell_A": [[10.136, 0.0, 0.0], [0.0, 11.704, 0.0], [0.0, 0.0, 8.801]], "fractional_positions": {"Al": "0.9912 0.0054 0.9725; 0.1638 0.2524 0.9639; 0.9861 0.0014 0.4768; 0.1674 0.2557 0.4799; 0.9967 0.1691 0.7188; 0.1564 0.4219 0.7210; 0.9930 0.6609 0.1937; 0.9964 0.4968 0.4723; 0.9885 0.6583 0.7539; 0.3352 0.1674 0.2197; 0.5067 0.4161 0.2213; 0.5062 0.2533 0.4727; 0.4998 0.9198 0.2221; 0.5099 0.9155 0.7218; 0.8344 0.2550 0.9526; 0.6697 0.9991 0.4812; 0.8286 0.2550 0.4914; 0.6716 0.1622 0.7301; 0.8366 0.4222 0.7230; 0.6697 0.4949 0.9563; 0.8327 0.9132 0.2219; 0.6696 0.4952 0.4889; 0.8321 0.7503 0.4805; 0.6734 0.6636 0.7250", "Ta": "0.0023 0.1694 0.2274; 0.1523 0.7493 0.4637; 0.1632 0.9215 0.7321; 0.3380 0.1652 0.7249; 0.3334 0.6644 0.2021; 0.3363 0.6632 0.7326; 0.6636 0.1616 0.2103; 0.6720 0.6619 0.2196", "Zn": "0.1659 0.4226 0.2211; 0.9984 0.4903 0.9822; 0.1533 0.7601 0.9834; 0.1723 0.9270 0.2343; 0.3372 0.9999 0.9871; 0.5026 0.2570 0.9664; 0.3441 0.0056 0.4601; 0.5033 0.4168 0.7269; 0.3335 0.4804 0.9720; 0.5108 0.7538 0.9675; 0.3352 0.4845 0.4717; 0.5069 0.7512 0.4764; 0.6713 0.9944 0.9583; 0.8391 0.4215 0.2200; 0.8313 0.7572 0.9610; 0.8261 0.9114 0.7325", "N": "0.9953 0.0061 0.2277; 0.1732 0.2451 0.2225; 0.9971 0.1698 0.4711; 0.1572 0.4108 0.4932; 0.9972 0.0098 0.7169; 0.1608 0.2437 0.7183; 0.9984 0.1696 0.9728; 0.1630 0.4061 0.9465; 0.0017 0.5085 0.2452; 0.1586 0.7458 0.2288; 0.9938 0.6654 0.4720; 0.1468 0.9192 0.4806; 0.9967 0.5048 0.7044; 0.1582 0.7497 0.7126; 0.9965 0.6640 0.9723; 0.1518 0.9290 0.9533; 0.3434 0.0078 0.2251; 0.4968 0.2451 0.2327; 0.3325 0.1824 0.4796; 0.5144 0.4114 0.4524; 0.3370 0.9964 0.7156; 0.5097 0.2407 0.7065; 0.3253 0.1744 0.9611; 0.5124 0.4201 0.9933; 0.3449 0.5038 0.2237; 0.4990 0.7534 0.2234; 0.3218 0.6707 0.4735; 0.5101 0.9188 0.4782; 0.3291 0.5024 0.7200; 0.5067 0.7437 0.7206; 0.3262 0.6712 0.9702; 0.5017 0.9180 0.9622; 0.6636 0.9973 0.2355; 0.8332 0.2480 0.2213; 0.6727 0.1684 0.4643; 0.8310 0.4125 0.4896; 0.6645 0.0057 0.7065; 0.8344 0.2453 0.7206; 0.6778 0.1705 0.9753; 0.8259 0.4104 0.9512; 0.6677 0.5002 0.2230; 0.8387 0.7473 0.2381; 0.6752 0.6583 0.4662; 0.8327 0.9165 0.4521; 0.6723 0.5045 0.7202; 0.8338 0.7426 0.7063; 0.6715 0.6564 0.9768; 0.8426 0.9221 0.9986"}}, "run_times": ["one route's r²SCAN+rVV10 relaxations and elastic bands in our DFT code, with starts and steps from PET-MAD (96 atoms): 644 s on 8 vCPUs (AMD EPYC).", "a search for paths with PET-MAD, and its r²SCAN+rVV10 saddles in our DFT code, 2 runs (96 atoms): 4,862 to 5,237 s each on 16 vCPUs (Intel Xeon).", "r²SCAN+rVV10 single points in our DFT code, with a search for lower electronic states and Bader charges (96 atoms): 1,586 s on 8 vCPUs (Intel Xeon).", "the phases, bands and saddle relaxed again in r²SCAN, in our DFT code, with steps from PET-MAD (96 atoms): 1,138 s on 8 vCPUs (Intel Xeon).", "r²SCAN single points in our DFT code, with a search for lower electronic states (96 atoms): 615 s on 8 vCPUs (Intel Xeon).", "the phases, bands and saddle relaxed again in PBEsol, in our DFT code, with steps from PET-MAD (96 atoms): 960 s on 8 vCPUs (Intel Xeon).", "PBEsol single points in our DFT code, with a search for lower electronic states (96 atoms): 348 s on 8 vCPUs (Intel Xeon).", "the phases, bands and saddle relaxed again in LDA, in our DFT code, with steps from PET-MAD (96 atoms): 1,230 s on 8 vCPUs (Intel Xeon).", "LDA single points in our DFT code, with a search for lower electronic states (96 atoms): 271 s on 8 vCPUs (AMD EPYC 9755).", "HSE06 single points in our DFT code, with a search for lower electronic states (96 atoms): 3,941 s on 16 vCPUs (Intel Xeon).", "r²SCAN+rVV10 single points in our DFT code, with a search for lower electronic states and Berry phases (96 atoms): 776 s on 8 vCPUs (Intel Xeon).", "r²SCAN single points in our DFT code, with a search for lower electronic states and Berry phases (96 atoms): 781 s on 8 vCPUs (Intel Xeon).", "PBEsol single points in our DFT code, with a search for lower electronic states and Berry phases (96 atoms): 405 s on 8 vCPUs (Intel Xeon).", "LDA single points in our DFT code, with a search for lower electronic states and Berry phases (96 atoms): 210 s on 8 vCPUs (Intel Xeon)."]}